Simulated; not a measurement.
{"formula": "InP", "space_group": "F-43m", "property": "large polarons", "method": {"name": "r²SCAN+rVV10, by Fröhlich's model and Feynman's solution of it, from the band masses, the Born charges and the vibrations at Γ, with the response to a field in r²SCAN", "program": "dft", "known_error": "In our tests on six simple semiconductors and halides, the electrons' coupling lay within 20% of the value that follows from measurements in five (listed by Devreese, arXiv:cond-mat/0004497) and was half of it in CuCl (whose measured phonon we took from memory), and holes, edges of d or f bands and compounds of Pb, Bi or Po weren't tested."}, "notes": ["Spin–orbit coupling is left out. Where the edge is made of the p, d or f levels of In, it can change a mass severalfold, and the other values change with the mass.", "Masses are in electron masses, at the polar phonons' energy from each band edge, and α is the Fröhlich coupling. The model leaves out short-range forces, which can trap a carrier whatever its α."], "caution": "Some of these results are doubtful; see the notes after them.", "values": {"electron_frohlich_coupling": 0.12, "electron_polaron_binding_meV": 5.1, "electron_polaron_mass_m_e": 0.08, "hole_frohlich_coupling": 0.291, "hole_polaron_binding_meV": 12, "hole_polaron_mass_m_e": 0.52, "mean_longitudinal_polar_phonon_meV": 42}, "structure": {"cell": {"a": 5.886}, "sites": [["In", "4a", 0, 0, 0], ["P", "4c", 0.25, 0.25, 0.25]], "relaxed_in": "r²SCAN+rVV10", "starting_structure": "a measured one from the Crystallography Open Database"}, "ground_state": {"method": "r²SCAN+rVV10", "program": "dft", "energy_above_hull_meV_per_atom": 0, "magnetic_order": "none"}, "notes_on_the_results": {"notes": ["ε∞ is 9.62 and ε₀ is 12.5, and 1/ε∞ − 1/ε₀, as a mean over directions, is 0.0240. The longitudinal polar modes that screen most lie at about 42 meV.", "Electrons, at Γ: the conductivity mass is 0.078, and α uses ⟨√m⟩² = 0.078. Summed over the polar modes, α is 0.12, and with a mean phonon of 42 meV the length √(ħ/2mω) is 33.9 Å. The polaron is bound by 5.1 meV, and its mass is 0.080.", "Holes, at Γ: the conductivity mass is 0.49, and α uses ⟨√m⟩² = 0.46, over 3 bands. Summed over the polar modes, α is 0.29, and with a mean phonon of 42 meV the length √(ħ/2mω) is 14.0 Å. The polaron is bound by 12.4 meV, and its mass is 0.52. By direction and band, the masses run from about 0.065 to 2.1 or more, so one mass stands for them only roughly.", "With so narrow a calculated gap, ε∞ and a light band's mass can be far off, and the polarons' values with them.", "The remaining notes are on the crystal's structure and ground state.", "At its size, the gap in r²SCAN+rVV10 is typically 20 to 40% too narrow, by our tests, and can be under half the real one."]}, "run_times": {"this_property": ["r²SCAN+rVV10 finite-difference Γ-point phonons with their ground state (2 atoms, 432 k-points): 15 s on 4 vCPUs (Intel Xeon).", "r²SCAN DFPT permittivity and Born charges with their ground state (2 atoms, 432 k-points, 1,536-point k-mesh for the field's response in a reduced basis): 64 s on 4 vCPUs (Intel Xeon).", "r²SCAN+rVV10 single point with band energies, 2 runs (2 atoms, 6×6×6 k-mesh): 5 s (bands at 49 k-points) and 11 s (bands at 1 k-point) on 4 vCPUs.", "Together these used 6.3 vCPU-minutes."]}}